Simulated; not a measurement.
{"formula": "Rh2O3", "space_group": "R-3c", "property": "an insulator's band gap by Slater's half-occupation idea, a semilocal stand-in for GW", "method": {"name": "the DFT-1/2 method, starting from the crystal as relaxed in r²SCAN", "program": "VASP 6.6.1; Quantum ESPRESSO 7.5 for the free atoms' tabulated potentials", "run_in": "PBEsol-1/2", "in_general": "Ferreira, Marques and Teles's method (2008) adds to PBEsol the change in an atom's potential on losing half an electron, cut off to give the widest gap. It is self-consistent, without spin–orbit coupling. Against Tran and Blaha's measured gaps (2017), ours average 0.3 eV too wide for 32 semiconductors (at worst 1.0), and too narrow for five wide-gap oxides (0.5), seven wide-gap halides (1.0), and copper(I) oxide and halides (0.9). Quantum ESPRESSO's atomic code gives that change in the potential, and VASP the levels. Our own scripts trim the change, add it to the PAW data, choose the shells and radii, and find the band edges."}, "structure": {"cell": {"a": 5.139, "c": 13.879}, "sites": [["Rh", "12c", 0, 0, 0.151], ["O", "18e", 0.2998, 0, 0.25]], "relaxed_in": "r²SCAN", "starting_structure": "a calculated one from the Materials Project"}, "values": {"band_gap_in_PBEsol-1/2_in_eV": null, "excess_of_the_least_direct_gap_over_the_band_gap_in_PBEsol-1/2_in_eV": null}, "notes_on_the_results": {"notes": ["Band gap in PBEsol-1/2, by VASP, on the structure that r²SCAN gave: no value, since correcting Rh 4d doesn't widen PBEsol's gap of 0.55 eV.", "In plain PBEsol, the valence top's projection on the atoms' orbitals is 77% Rh d and 21% O p.", "The radius was scanned on a coarser k-mesh, where plain PBEsol gives a gap of 0.56 eV. With Rh 4d's potential cut off at 1.36, 1.59 and 1.86 Å, the gap is 0.49, 0.51 and 0.51 eV, so it was left out.", "Band gap in r²SCAN itself, by our DFT code in the ground state: 0.98 eV, indirect, from Γ to the zone-boundary point k = (0, 0.5, 1). Here k is in the reciprocal axes of the conventional cell."]}, "run_times": {"this_calculation": ["VASP, PBEsol-1/2 ground state and band-edge search, with the coarser runs that choose the correction (10 atoms, 6×6×6 k-mesh): 2.2 min on 16 vCPUs (Intel Xeon)."]}}